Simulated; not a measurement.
{"formula": "RbCuPuCl5", "space_group": "C2/c", "property": "magnetic ground state among collinear orders", "method": {"name": "r²SCAN+rVV10", "program": "dft", "known_error": "On compounds of Ce, Yb and the actinides in our tests, it told rightly whether a magnet has a net moment or is an antiferromagnet in 29 of 41, and gave moments to 30 of 43 that have no magnetic order."}, "notes": ["The moments are spins alone, and a site's is that within a sphere whose radius is about 0.4 of its atom's shortest bond.", "The values with spin–orbit coupling rest on a further run, with no atom moved and the spins started along c. All the others leave it out. A small change in an actinide's spin doesn't show that the coupling matters little.", "r²SCAN binds monovalent Cu in halides too weakly against divalent Cu and the metal, by 0.3 to 0.5 eV for each Cu atom in our tests against measurement. So it makes the real CuCl, CuBr and CuI unstable, and halides with less Cu too stable.", "A partly filled 5f shell has several states in r²SCAN, and a calculation can end in one that is up to 0.1 eV per atom above the lowest, with another gap and another ranking of the magnetic orders.", "The moments on plutonium are the spins alone, without the orbital moment, which opposes the spin and is usually as large or larger. The real moments on plutonium, and their order, may be quite different, or they may vanish. With five 5f electrons plutonium's real moment is about 1 μB at most, and with six it is zero, so a larger spin here doesn't mean a larger real moment.", "r²SCAN puts the filled 5f levels of plutonium too high and the empty ones too low, so the real gap may be much wider than r²SCAN's, as it was by 1.5 to 2 eV in our tests of three dioxides."], "caution": "Some of these results are doubtful; see the notes after them.", "structure": {"cell": {"a": 8.698, "b": 11.769, "c": 9.882, "beta": 111.28}, "sites": [["Rb", "4e", 0, 0.3632, 0.25], ["Cu", "4e", 0, 0.6913, 0.25], ["Pu", "4a", 0, 0, 0], ["Cl", "4e", 0, 0.0951, 0.25], ["Cl", "8f", 0.1171, 0.2067, 0.6145], ["Cl", "8f", 0.1879, 0.4188, 0.9344]], "relaxed_in": "r²SCAN+rVV10", "starting_structure": "a calculated one from the Alexandria database"}, "values": {"magnetic_order": "ferromagnetic", "kind_of_order_is_decided_in_this_method": false, "net_moment_μB_per_formula_unit": 5.0, "magnetisation_T": 0.25, "site_moments_μB": {"Cu": -0.04, "Pu": 4.74}, "with_spin_orbit": {"sizes_of_spin_moments_μB": {"Pu": 4.57}, "net_spin_moment_μB_per_formula_unit": 4.86}, "without_it_on_the_same_k_points": {"sizes_of_spin_moments_μB": {"Pu": 4.74}, "net_spin_moment_μB_per_formula_unit": 5.0}, "list_of_orders": [{"order": "parallel spins", "energy_meV_per_magnetic_atom": 0}, {"order": "spins opposed in none of the Pu–Pu pairs at 4.94 Å and half at 7.32 Å", "energy_meV_per_magnetic_atom": 0.5}, {"order": "spins opposed in none of the Pu–Pu pairs at 4.94 Å and all at 7.32 Å", "energy_meV_per_magnetic_atom": 0.8}, {"order": "spins opposed in half of the Pu–Pu pairs at 4.94 Å and none at 7.32 Å", "energy_meV_per_magnetic_atom": 3.1}, {"order": "spins opposed in all of the Pu–Pu pairs at 4.94 Å and none at 7.32 Å", "energy_meV_per_magnetic_atom": 6.1}]}, "ground_state": {"method": "r²SCAN+rVV10", "program": "dft", "energy_above_hull_meV_per_atom": 75}, "notes_on_the_results": {"notes": ["By their coarse meshes of k-points, the list's energies can be several meV off.", "The magnetic order is undecided, since the lowest states are too close to rank with confidence. One of them has opposed spins and no net moment, and the values are for another.", "This is the lowest state found from eight collinear starts. The list's distances and energies, per Pu, are from rougher runs with fewer k-points, on the structure relaxed from parallel spins. With the full k-points, and relaxed only where that promised a gain, the best other state lies 0.5 meV per Pu higher. The gap depends on the order: in r²SCAN+rVV10 and on the same k-points, another state, with opposed spins and no net moment, has a gap that is 0.06 eV wider. In the rougher runs, an opposed order at +3.7 meV per Pu has a gap in r²SCAN+rVV10 that is 0.12 eV wider than parallel spins'. The list leaves out further states, from +3.4 up."]}}